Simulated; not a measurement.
{"formula": "SrMoO4", "space_group": "I4_1/a", "property": "the electronic and static permittivities, Born charges and optical vibrations at Γ", "method": {"name": "the dielectric response, starting from the crystal as relaxed in BLYP", "program": "our DFT code", "run_in": "BLYP", "as_run": ["Our DFT code calculated the response to a field and the vibrations at Γ by perturbation theory in BLYP, for the relaxed crystal."], "by_quantity": ["birefringence: BLYP, of the electrons alone, at long wavelengths; in size", "refractive index: BLYP, of the electrons alone, at long wavelengths"], "in_general": "Perturbation theory gives the electronic permittivity and, except in most magnets, the Born charges. Where it can't take the ground state's functional, another stands in. Harmonic vibrations give the ions' part. Against measurements, r²SCAN's electronic permittivity was typically 5% off (HSE06's 2%), at worst 31% high or 66% low, and the top frequency 3%. Across 120 crystals, r²SCAN's static permittivity was typically 4% off below 20, and 21% above. Our DFT code gives the electrons' response and force constants. A repeat uses VASP. Our own scripts take slopes where runs give only forces or Berry phases, impose symmetry and sum rules, find the modes, and apply Gonze and Lee's formulas."}, "notes": ["Our DFT code calculated the response to a field and the vibrations at Γ by perturbation theory in BLYP, for the relaxed crystal."], "structure": {"origin_choice": 2, "cell": {"a": 5.524, "c": 12.354}, "sites": [["Sr", "4a", 0, 0.25, 0.125], ["Mo", "4b", 0, 0.25, 0.625], ["O", "16f", 0.1313, 0.0121, 0.7048]], "relaxed_in": "BLYP", "starting_structure": "a measured one from the Crystallography Open Database"}, "values": {"electronic_permittivity": 3.46, "static_permittivity": 10.3, "refractive_index": 1.86, "birefringence": 0.003, "lowest_optical_vibration_at_Γ_in_cm⁻¹": 99, "highest_vibration_at_Γ_without_the_longitudinal_shift_in_cm⁻¹": 854, "highest_vibration_at_Γ_with_the_longitudinal_shift_in_cm⁻¹": 867}, "notes_on_the_results": {"notes": ["Electronic permittivity ε∞, with the ions held: 3.46 in the plane of a and b and 3.45 along c, with a mean of 3.46. Well below the gap and above the vibrations, the mean gives a refractive index of 1.860, and the birefringence is 0.003, with the lower index for a field along c.", "Born charges in e, as means over directions: Sr +2.90, Mo +3.91, O −1.70 (principal values −3.12, −1.08 and −0.91).", "Static permittivity, with the ions free and the cell held: 10.9 in the plane of a and b and 9.10 along c, with a mean of 10.3. Of the 6.85 that the ions add to the mean, 3.62 comes from the vibration at 124 cm⁻¹ (kinetic energy 49% Sr, 39% O and 11% Mo), 1.25 from that at 126 cm⁻¹ (64% Sr, 25% Mo and 11% O) and 0.57 from that at 772 cm⁻¹ (78% O and 22% Mo). The polar vibrations' mean frequency, weighted by what each adds and taken over inverse squares, is 140 cm⁻¹.", "Optical vibrations at Γ, without the longitudinal shift, run from 99 to 854 cm⁻¹, and number 33. The lowest one's kinetic energy is 60% Mo, 22% O and 18% Sr, and the highest one's 100% O. With the field that a long polar wave brings, the highest frequency in any direction is 867 cm⁻¹, and that vibration's kinetic energy is 79% O and 21% Mo."]}, "run_times": {"this_calculation": ["Our DFT code, BLYP DFPT Γ-point phonons, permittivity and Born charges with their ground state (12 atoms, 4×4×4 k-mesh): 61 s on 16 vCPUs (Intel Xeon)."]}}